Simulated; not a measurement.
{"formula": "SrCu2SbAs", "space_group": "P4/nmm", "property": "Bader charges", "method": {"name": "r²SCAN, with Bader's analysis of the density", "program": "our DFT code", "known_error": "In our tests on over 100 crystals, our DFT code's and VASP's mean charges of an element differed by 0.01 e in the median, and by about 0.3 e at most, in perchlorates, where our DFT code's match a calculation with all the electrons."}, "notes": ["A Bader charge is not an oxidation state: in a salt it's usually smaller, and in an alloy it also counts how the atoms share the space.", "Our own script averages the atoms' charges, and gives any maximum of the density on a bond between two like atoms of a non-metal or metalloid to those atoms.", "Electrons between the atoms, as in an electride, count as an atom's unless the density has a maximum there.", "The values leave out spin–orbit coupling."], "structure": {"origin_choice": 2, "cell": {"a": 4.46, "c": 10.329}, "sites": [["Sr", "2c", 0.25, 0.25, 0.2615], ["Cu", "2a", 0.75, 0.25, 0], ["Cu", "2c", 0.25, 0.25, 0.609], ["Sb", "2c", 0.25, 0.25, 0.863], ["As", "2b", 0.75, 0.25, 0.5]], "relaxed_in": "r²SCAN", "starting_structure": "a calculated one from the Open Quantum Materials Database"}, "values": {"mean_charges_e": {"Sr": 1.42, "Cu": -0.03, "Sb": -0.74, "As": -0.62}, "mean_basin_volumes_Å3": {"Sr": 18.6, "Cu": 15.5, "Sb": 30.2, "As": 22.8}}, "ground_state": {"method": "r²SCAN", "program": "our DFT code", "energy_above_hull_meV_per_atom": 12, "magnetic_order": "none"}, "run_times": {"this_property": ["Our DFT code, r²SCAN single point with Bader charges (10 atoms, 432 k-points): 30 s on 4 vCPUs (AMD EPYC)."]}}